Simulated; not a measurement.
{"material": "amorphous Bi₅₀La₅₀ oxide", "nominal_atomic_percent": {"Bi": 20.0, "La": 20.0, "O": 60.0}, "how_its_cells_were_made": "The learned potential PET-MAD-S 1.6 cooled 6 melts of about 100 atoms (starting temperature 3900 to 4300 K) at 87 to 96 K/ps, with its pressure corrected to DFT's, to 45% of their starting temperature, and then to 300 K in a few ps. VASP, in r²SCAN+rVV10 without spin, then relaxed each glass's atoms and volume at 0 K. Springs kept the hot anions from pairing. So fast a quench leaves more disorder than a real glass has, and the composition may really crystallise or unmix.", "cell": "Number 1 of 6. One cell's values scatter about the glass's.", "atoms_in_the_cell": {"Bi": 20, "La": 20, "O": 60}, "structure": {"method": "A learned potential's quench, last relaxed in r²SCAN+rVV10 by our DFT code.", "cubic_cell_side_angstrom": 12.028, "positions_angstrom": {"Bi": [[7.16, 10.83, 5.51], [6.26, 6.37, 1.22], [0.74, 3.59, 1.41], [3.14, 9.16, 6.36], [9.29, 3.24, 0.17], [3.22, 0.49, 11.89], [5.64, 3.71, 10.98], [3.0, 6.4, 11.9], [11.16, 9.49, 8.73], [1.58, 6.36, 3.65], [3.53, 2.02, 8.76], [8.17, 8.37, 7.91], [8.23, 3.33, 3.75], [4.01, 11.53, 4.14], [0.13, 3.18, 8.42], [0.22, 2.81, 4.9], [3.39, 4.77, 6.34], [1.05, 0.26, 2.46], [10.36, 6.38, 2.16], [10.63, 6.4, 10.69]], "La": [[6.77, 0.27, 0.94], [5.54, 10.98, 9.05], [2.37, 9.53, 10.15], [9.76, 0.94, 6.61], [8.21, 9.31, 11.46], [8.2, 8.94, 3.0], [6.48, 6.19, 5.39], [5.01, 7.07, 8.88], [10.68, 6.04, 5.65], [11.73, 0.97, 11.07], [11.58, 9.64, 5.19], [6.2, 2.21, 6.42], [9.88, 0.26, 2.72], [1.17, 11.95, 7.7], [1.07, 6.7, 8.19], [0.32, 9.15, 1.46], [8.7, 4.66, 8.12], [4.45, 2.96, 2.79], [4.39, 9.35, 1.34], [8.07, 1.31, 9.67]], "O": [[11.19, 1.0, 4.79], [7.17, 6.53, 7.8], [2.5, 4.74, 8.19], [11.67, 11.69, 0.98], [2.43, 8.4, 0.28], [8.16, 2.54, 7.65], [6.77, 2.11, 11.53], [1.45, 1.8, 9.52], [6.66, 8.56, 0.91], [6.66, 8.85, 9.31], [2.34, 10.9, 1.42], [1.83, 10.78, 5.78], [10.96, 7.96, 6.98], [4.69, 10.64, 5.98], [9.42, 1.22, 11.73], [5.18, 4.17, 0.92], [0.29, 6.75, 1.52], [6.25, 3.89, 4.2], [8.14, 1.68, 5.0], [5.0, 6.56, 11.2], [3.92, 2.47, 10.8], [1.13, 8.38, 3.69], [9.15, 10.65, 4.56], [5.62, 10.61, 3.03], [1.2, 9.14, 8.0], [4.45, 10.52, 11.33], [9.03, 7.52, 10.01], [1.23, 6.18, 5.83], [11.34, 2.37, 2.37], [3.99, 9.18, 8.34], [7.94, 1.81, 2.26], [11.72, 5.25, 3.66], [4.78, 1.35, 4.64], [9.86, 8.26, 1.08], [5.75, 1.34, 8.68], [2.75, 7.16, 9.82], [2.26, 3.38, 3.0], [8.56, 3.8, 10.28], [0.41, 10.93, 9.91], [8.46, 10.79, 1.55], [11.11, 10.99, 7.12], [4.46, 0.98, 1.45], [1.16, 2.12, 6.79], [7.31, 11.34, 10.75], [11.29, 3.39, 11.51], [7.19, 8.71, 5.83], [10.85, 3.59, 6.39], [11.73, 10.65, 3.19], [4.22, 6.69, 6.55], [10.16, 7.65, 3.85], [1.51, 1.71, 0.68], [10.77, 1.52, 8.75], [4.31, 6.93, 1.77], [7.75, 11.47, 7.46], [3.28, 11.91, 8.92], [6.98, 6.91, 3.23], [0.02, 7.89, 10.22], [8.51, 5.23, 5.74], [5.37, 4.24, 7.06], [10.92, 5.6, 8.73]]}}, "density": {"method": "The volume that VASP's r²SCAN+rVV10 gave after the learned potential's quench.", "known_error": "It was 4% from the measured density (root mean square) in 45 oxide glasses and dense films.", "g_per_cm3": 7.56}, "thermal_conductivity": {"method": "Calculated by the harmonic theory of Allen and Feldman, in r²SCAN+rVV10 without spin, by our plane-wave PAW DFT code. That relaxed the cell's atoms again at its volume, to 0.003 eV/Å, and found its force constants by perturbation theory, at 500 eV and Γ. They were interpolated to 4×4×4 wavevectors, with the long-ranged forces of the Born charges. A mode's diffusivity sums its couplings to the others by the heat flux, and we gave that sum's delta function a Gaussian's standard deviation of 0.73 meV, which is four spacings of the lower half of the modes. The modes have Bose–Einstein statistics, and the structure is frozen at every temperature. Anharmonicity, the long free paths of sound waves, any electrons' heat and a film's interfaces are left out.", "known_error": "It usually reads low, and it failed its check on films. For about 55 bulk oxide glasses at room temperature, it gave a median 0.8 of the measured value, and 0.65 to 1.1 for eight in ten. About a quarter of those were measured as diffusivities, which we multiplied by our own heat capacities. For 19 oxide and nitride films the median was 0.8 too, but that range was 0.5 to 1.6, and it predicted the changes between one laboratory's films no better than assuming none. In–Zn and In–Ga–Zn oxides read 0.45 to 0.75, and no oxide of Hf or Zr could be checked. Other temperatures are nearly unchecked, and the cold values can be much lower still, as Si₃N₄'s was at 100 K.", "cautions": ["Some of these results are doubtful; see the notes after them."], "at_300_k_w_per_m_k": 0.584, "along_x_y_and_z_at_300_k_w_per_m_k": [0.607, 0.535, 0.609], "by_temperature_w_per_m_k": {"100 K": 0.342, "150 K": 0.442, "200 K": 0.51, "250 K": 0.554, "300 K": 0.584, "400 K": 0.618, "500 K": 0.636, "600 K": 0.647}, "notes_on_the_results": {"cautions": ["In this cell, the Bragg reflections are near or over our limit for a glass, so there may be some crystalline order."]}}, "dielectric_response": {"method": "Perturbation theory in r²SCAN+rVV10 by our DFT code, on a shifted 2×2×2 mesh, with the ions' part from the harmonic modes at Γ. One soft mode can dominate that part in a cell.", "known_error": "These weren't themselves checked against measurements. In 356 oxide cells both constants were a median 2% above those of a method in VASP, whose static constant erred by about 25% against measured oxides. That one was 1.6 to 1.8 times too high for five of nine films with much La or Zr, and only 0.4 to 0.6 of the four highest measured constants, those of Nb₂O₅, SrTa₂O₆, LaLuO₃ and a bismuth borate.", "electronic_dielectric_constant": 4.88, "static_dielectric_constant": 26.9, "mean_born_charges_e": {"Bi": 3.58, "La": 4.25, "O": -2.61}}, "run_times": ["r²SCAN+rVV10 relaxation, perturbation theory with a field and Allen–Feldman sums in our DFT code (100 atoms): 830 s on 16 vCPUs (AMD EPYC)."]}